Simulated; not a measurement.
{"material": "I4/mcm CuAl₂(110) on Pmmn Cu₃Al(001)", "family": "joints between two conductors", "design": {"substrate": "Cu3Al", "film": "CuAl2", "fit": 1}, "method": "One abrupt interface between two stoichiometric slabs in vacuum, at 0 K, with the film strained to the substrate. Indices are on the axes of each space group's standard setting. Each crystal was relaxed beforehand in r²SCAN+rVV10 in VASP. The learned potential PET-MAD ranked its faces and endings, and with D3 chose the arrangement, and but for magnetic metals and some other magnets set the film's thinning and inner displacements and each slab's far face, which DFT holds as they are. r²SCAN+rVV10 in our DFT code (PAW, 480 eV, dipole correction) relaxed up to 6 Å on each side of the interface, and the same atoms of each slab alone, for up to three pairs of endings. The values are those of the pair with the highest work of separation less the cost of its two cuts, which is the potential's less what the bare slabs gain in DFT.", "check_against_measurements": {"summary": "The works were compared with published values for 30 pairs. The 6 pairs of solid elements, whose values rest on estimated surface energies, were 0.27 J/m² off (root mean square), but the 24 of a metal on a carbide, nitride or boride, mostly measured as liquid drops and then raised by 28% (the median by which the solid metals' calculated surface energies exceed their liquids' measured surface tensions), were 1.3 J/m² too high on average, and their differences hardly beat predicting none (1.15 against 1.26 J/m²). The work functions of 41 faces, nearly all of elements, were 0.31 eV off, and 0.11 eV too low on average. Works between other compounds, and the distance, are unchecked. About a fifth of the library was added after this comparison: most of its magnets, ordered alloys and semimetals, every crystal of over 24 atoms, and those with Pr, Nd or a noble gas.", "properties": {"work of separation": {"bar": "missed, with an error in a change of 1.18 J/m², against a bar of 0.45 and 1.44 for predicting no change", "least_change_taken_as_resolved": "1.45 J/m²"}, "contact potential": {"bar": "missed, with an error in a change of 0.41 eV, against a bar of 0.30 and 0.82 for predicting no change", "least_change_taken_as_resolved": "0.45 eV"}}}, "warnings": ["Nothing tests how far the two crystals would react in time, or whether this interface could be grown. Other faces, endings or oxygen contents can give very different values."], "substrate": {"formula": "Cu3Al", "space_group": "Pmmn", "lattice_lengths_A": [4.175, 5.096, 4.498], "face": "(001)", "cells_in_the_ending": 1, "outer_planes_before_relaxing": "Cu₂, CuAl at 0.8 Å, CuAl at 2.3 Å", "on_the_relaxed_bare_face": "each element's outermost atom lies at a depth of 0.0 Å for Cu and 0.6 Å for Al", "bare_work_function_eV": 4.84}, "film": {"formula": "CuAl2", "space_group": "I4/mcm", "lattice_lengths_A": [5.99, 5.99, 4.791], "face": "(110)", "cells_in_the_ending": 1, "outer_planes_before_relaxing": "Al, Cu₂ at 0.8 Å, Al at 1.5 Å, Al₂ at 2.9 Å", "on_the_relaxed_bare_face": "each element's outermost atom lies at a depth of 0.0 Å for Al and 0.5 Å for Cu", "note": "The lattice lengths are the unstrained crystal's, and the bare levels the strained film's.", "bare_work_function_eV": 4.44}, "fit": "2 cells of CuAl₂(110) on 2 of Cu₃Al(001), with [1-1-1] along [010], in 42.6 Å² and 84 atoms; the film is strained by +4.9% and −0.1% in the plane and −1.8% along its normal", "values": {"work_of_separation_J_per_m2": 2.9, "shortest_distance_across_A": 2.43, "contact_potential_eV": -0.4}, "standard_errors": {"work_of_separation_J_per_m2": 0.02, "contact_potential_eV": 0.13, "shortest_distance_across_A": 0.01}, "definitions": {"work_of_separation_J_per_m2": "The energy to part the interface into two relaxed slabs, with the film still strained.", "shortest_distance_across_A": "The shortest distance between an atom of the substrate and one of the film.", "contact_potential_eV": "The film's work function less the substrate's, on the bare faces that join.", "standard_errors": "Rough allowances for tied endings, a field in a slab, charge in r²SCAN's bands or a semimetal's gap on the k-mesh. They aren't statistical, and leave out the method's own error."}, "search": ["the learned potential PET-MAD, with D3's dispersion, relaxed 32 placings of 4 pairs of endings, and has a work of separation of 3.40 J/m² for this one", "Cu₃Al ends, before relaxing and in one cell of its face, in Cu₂, CuAl at 0.8 Å, CuAl at 2.3 Å", "CuAl₂ ends, before relaxing and in one cell of its face, in Al, Cu₂ at 0.8 Å, Al at 1.5 Å, Al₂ at 2.9 Å"], "other_endings": ["in the same DFT with Cu₃Al ending in CuAl, Cu₂ at 0.8 Å, Cu₂ at 2.2 Å, which ranks 0.06 J/m² behind: contact potential −0.14 eV and work of separation 2.86 J/m², with a bare work function of 4.58 eV for Cu₃Al and Cu–Cu nearest across (its joined cell's furthest atom, of Cu, moved 0.30 Å)", "in the same DFT with CuAl₂ ending in Al₂, Al at 1.3 Å, Cu₂ at 2.1 Å, Al at 2.9 Å, which ranks 0.20 J/m² behind: contact potential −0.33 eV and work of separation 2.70 J/m², with a bare work function of 4.51 eV for CuAl₂ and Al–Cu nearest across (its joined cell's furthest atom, of Cu, moved 0.32 Å)", "another pair of endings ties with the first, in this ranking or in the potential's alone, so its values could have come first"], "bonding": "shortest distance across 2.43 Å (Cu–Cu, the film's atom first); contacts within 1.17 times their covalent radii and 0.7 Å of both atoms' shortest: Cu–Cu 23.5 per nm² at 2.43–2.71 Å, Al–Cu 23.5 per nm² at 2.51–2.88 Å, Al–Al 4.7 per nm² at 2.68 Å, Cu–Al 4.7 per nm² at 2.76 Å", "structure": {"cell_A": [[0.0, 5.096, 0.0], [-8.35, 0.0, 0.0], [0.0, 0.0, 38.4]], "symbols": "Cu Cu Cu Al Al Cu Cu Cu Cu Cu Cu Al Al Cu Cu Cu Cu Cu Cu Al Al Cu Cu Cu Cu Cu Cu Al Al Cu Cu Cu Cu Cu Cu Al Al Cu Cu Cu Cu Cu Cu Al Al Cu Cu Cu Al Al Al Cu Cu Al Al Al Al Cu Cu Al Al Al Al Cu Cu Al Al Al Al Cu Cu Al Al Al Al Cu Cu Al Al Al Al Cu Cu Al", "substrate_atoms": 48, "positions_from_the_learned_potential_A": [[-2.09, 1.26, 7.26], [-2.09, 3.83, 7.26], [-4.18, 5.09, 7.86], [-4.18, 2.55, 7.78], [-2.09, 5.1, 9.4], [-2.09, 2.55, 9.42], [-4.18, 1.28, 10.11], [-4.18, 3.81, 10.11], [-2.09, 1.28, 11.59], [-2.09, 3.82, 11.58], [-4.18, 0.0, 12.31], [-4.18, 2.55, 12.33], [-2.09, 0.0, 13.78], [-2.09, 2.55, 13.79], [-4.18, 1.27, 14.53], [-4.18, 3.82, 14.53], [-2.09, 1.29, 15.99], [-2.09, 3.82, 15.99], [-4.18, 5.1, 16.72], [-4.18, 2.55, 16.74], [-2.11, 0.05, 18.16], [-2.07, 2.56, 18.25], [-4.17, 1.3, 18.96], [-4.18, 3.8, 18.95], [-6.26, 1.26, 7.26], [-6.26, 3.83, 7.26], [-0.0, 5.09, 7.86], [-0.0, 2.55, 7.78], [-6.26, 5.1, 9.4], [-6.26, 2.55, 9.42], [-0.0, 1.28, 10.11], [-0.0, 3.81, 10.11], [-6.26, 1.28, 11.59], [-6.26, 3.82, 11.58], [0.0, 0.0, 12.31], [0.0, 2.55, 12.33], [-6.26, 0.0, 13.78], [-6.26, 2.55, 13.79], [-8.35, 1.27, 14.53], [-0.0, 3.83, 14.54], [-6.26, 1.27, 15.99], [-6.26, 3.81, 15.99], [-0.0, 5.1, 16.75], [-8.35, 2.55, 16.73], [-6.24, 5.06, 18.16], [-6.28, 2.54, 18.25], [-0.01, 1.24, 18.95], [-8.35, 3.86, 18.95], [-6.9, 2.49, 31.14], [-5.64, 0.03, 31.14], [-4.19, 2.54, 29.82], [-0.01, 2.54, 29.07], [-6.27, 3.82, 29.05], [-6.27, 1.26, 28.39], [-4.79, 3.77, 27.0], [-3.58, 1.32, 27.0], [-6.27, 1.26, 25.67], [-6.27, 3.82, 24.96], [-0.0, 2.54, 24.94], [-4.18, 2.54, 24.26], [-6.85, 2.53, 22.91], [-5.7, 0.02, 22.91], [-4.18, 2.55, 21.55], [-4.18, 5.09, 21.01], [-2.09, 1.24, 20.6], [-6.26, 1.32, 20.46], [-2.72, 5.04, 31.14], [-1.46, 2.58, 31.14], [-0.01, 5.09, 29.82], [-4.18, 5.09, 29.07], [-2.1, 1.27, 29.05], [-2.1, 3.81, 28.39], [-0.62, 1.22, 27.0], [-7.75, 3.87, 27.0], [-2.1, 3.81, 25.67], [-2.09, 1.26, 24.96], [-4.18, 5.09, 24.94], [-0.01, 5.09, 24.23], [-2.66, 5.07, 22.91], [-1.52, 2.55, 22.91], [-0.0, 5.09, 21.52], [-0.0, 2.55, 21.0], [-6.27, 3.86, 20.59], [-2.1, 3.77, 20.45]], "relaxed_positions_A": [[-2.09, 1.26, 7.26], [-2.09, 3.83, 7.26], [-4.18, 5.09, 7.86], [-4.18, 2.55, 7.78], [-2.09, 5.1, 9.4], [-2.09, 2.55, 9.42], [-4.18, 1.28, 10.11], [-4.18, 3.81, 10.11], [-2.09, 1.28, 11.59], [-2.09, 3.82, 11.58], [-4.18, 0.0, 12.31], [-4.18, 2.55, 12.33], [-2.09, 0.0, 13.78], [-2.09, 2.55, 13.79], [-4.18, 1.28, 14.55], [-4.17, 3.82, 14.55], [-2.09, 1.29, 16.0], [-2.09, 3.82, 16.01], [-4.18, 5.1, 16.73], [-4.18, 2.55, 16.79], [-2.11, 0.04, 18.18], [-2.07, 2.56, 18.29], [-4.17, 1.3, 19.01], [-4.19, 3.8, 19.0], [-6.26, 1.26, 7.26], [-6.26, 3.83, 7.26], [0.0, 5.09, 7.86], [-0.0, 2.55, 7.78], [-6.26, 5.1, 9.4], [-6.26, 2.55, 9.42], [0.0, 1.28, 10.11], [-0.0, 3.81, 10.11], [-6.26, 1.28, 11.59], [-6.26, 3.82, 11.58], [0.0, 0.0, 12.31], [0.0, 2.55, 12.33], [-6.26, 0.0, 13.78], [-6.26, 2.55, 13.79], [-8.35, 1.27, 14.55], [-0.0, 3.83, 14.55], [-6.26, 1.28, 16.01], [-6.26, 3.8, 16.0], [-0.0, 5.1, 16.76], [-8.35, 2.55, 16.76], [-6.24, 5.05, 18.18], [-6.28, 2.54, 18.29], [-0.01, 1.24, 19.0], [-8.34, 3.86, 19.0], [-6.9, 2.5, 31.32], [-5.64, 0.04, 31.32], [-4.18, 2.55, 30.0], [-0.0, 2.54, 29.25], [-6.27, 3.82, 29.23], [-6.27, 1.27, 28.58], [-4.79, 3.77, 27.18], [-3.57, 1.32, 27.18], [-6.27, 1.27, 25.85], [-6.27, 3.82, 25.09], [-0.0, 2.54, 25.09], [-4.18, 2.54, 24.34], [-6.87, 2.53, 23.01], [-5.66, 0.04, 23.02], [-4.18, 2.55, 21.6], [-4.18, 5.09, 21.08], [-2.09, 1.25, 20.66], [-6.26, 1.32, 20.48], [-2.72, 5.05, 31.32], [-1.46, 2.59, 31.32], [-0.01, 5.1, 30.0], [-4.18, 5.09, 29.25], [-2.1, 1.28, 29.23], [-2.09, 3.82, 28.58], [-0.61, 1.22, 27.18], [-7.75, 3.87, 27.18], [-2.09, 3.82, 25.85], [-2.09, 1.27, 25.09], [-4.18, 5.09, 25.1], [-0.0, 5.09, 24.31], [-2.7, 5.05, 23.02], [-1.48, 2.56, 23.01], [-0.0, 5.09, 21.56], [-0.0, 2.55, 21.05], [-6.27, 3.85, 20.66], [-2.1, 3.78, 20.48]], "largest_force_eV_per_A": 0.016}, "run_times": ["structure search with the learned potential PET-MAD and D3 (84 atoms): 170 s on 16 vCPUs (AMD EPYC).", "r²SCAN+rVV10 relaxation of a slab in our DFT code, 7 runs (36 to 84 atoms): 43 to 165 s each on 16 vCPUs (AMD EPYC, Intel Xeon).", "r²SCAN+rVV10 single point of a slab in our DFT code, 7 runs (36 to 84 atoms): 39 to 156 s each on 16 vCPUs (AMD EPYC, Intel Xeon)."]}